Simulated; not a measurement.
{"formula": "UFeGeN", "space_group": "P4/nmm", "property": "relaxed structure and formation energy", "method": {"name": "r²SCAN", "program": "dft", "known_error": "On compounds of Pa to Cm in our tests, with or without rVV10, it missed over 50 measured formation enthalpies by 0.07 to 0.08 eV per atom and 147 volumes by 2.2% on average. Its competing phases and elements may have used any of our builds. Put on one zero, their energies agreed within 0.13 meV per atom in nine of ten, but about one magnetic run in fifty ended in another state."}, "notes": ["A learned potential took the relaxation's first steps, and DFT finished it. No distortion of lower symmetry was looked for, except any that an order of spins or orbitals brings, so the crystal may be unstable against one.", "The values with spin–orbit coupling rest on a further run, with no atom moved and the spins started along c. All the others leave it out. With Pa to Cm we haven't tested the coupling's effect on the formation energy against measurement, and it can differ much between functionals and between programs.", "The hull is built from a list of measured and predicted phases of these elements, in the same method. Most of those were relaxed by a learned potential and then loosely by DFT, which in a few left the potential's cell as it was.", "In our tests the cohesive energies of 22 transition metals missed by 0.4 eV per atom on average, and a compound carries its elements' errors in proportion.", "In our tests the cohesive energies of Th to Cm missed by up to 1 eV per atom.", "The states at the Fermi level are averaged over about 0.1 eV.", "Our list of phases has no other structure of this formula, so none was compared.", "A partly filled 5f shell has several states in r²SCAN, and a calculation can end in one that is up to 0.1 eV per atom above the lowest, with another gap and another ranking of the magnetic orders. In our tests, r²SCAN's volumes for metals with moments on uranium ran from 4% too small to 7% too large. In our tests against measurement, r²SCAN bound U₂N₃ too strongly, by 0.12 to 0.15 eV per atom, though it had UN's formation energy right.", "The moments on uranium are the spins alone, without the orbital moment, which opposes the spin and is usually as large or larger. The real moments on uranium, and their order, may be quite different, and in many such metals they vanish.", "Uranium has no stable isotope, so this crystal is radioactive.", "DFT can miss strong correlation in the 5f bands of uranium, so the real states at the Fermi level may be quite different.", "r²SCAN can give a metal moments that are too large, or that the real one lacks, and can choose the wrong order."], "structure": {"origin_choice": 2, "cell": {"a": 3.834, "c": 8.519}, "sites": [["U", "2c", 0.25, 0.25, 0.3627], ["Fe", "2a", 0.75, 0.25, 0], ["Ge", "2c", 0.25, 0.25, 0.8204], ["N", "2b", 0.75, 0.25, 0.5]], "relaxed_in": "r²SCAN", "before_relaxation": {"source": "a calculated one from the Alexandria database", "space_group": "P4/nmm", "origin_choice": 2, "cell": {"a": 3.816, "c": 8.368}, "sites": [["U", "2c", 0.25, 0.25, 0.36], ["Fe", "2a", 0.75, 0.25, 0], ["Ge", "2c", 0.25, 0.25, 0.8197], ["N", "2b", 0.75, 0.25, 0.5]]}}, "values": {"formation_energy_eV_per_atom": -0.835, "energy_above_hull_meV_per_atom": 14, "cohesive_energy_eV_per_atom": 5.53, "band_gap_eV": 0.0, "states_at_fermi_level_per_eV_per_atom": 0.8, "unenhanced_sommerfeld_coefficient_mJ_per_K2_per_mol_of_atoms": 1.88, "density_g_per_cm3": 10.09, "volume_Å3_per_atom": 15.65, "magnetic_order": "ferromagnetic", "kind_of_order_is_decided_in_this_method": true, "net_moment_μB_per_formula_unit": 3.97, "formation_energy_with_spin_orbit_eV_per_atom": -0.869, "band_gap_with_spin_orbit_eV": 0.0, "states_at_fermi_level_with_spin_orbit_per_eV_per_atom": 0.81, "dimensions_of_bonding": 3, "is_polar": false, "nearest_neighbours_Å": {"U–N": 2.25, "Fe–Ge": 2.45}, "neighbours": {"U": "4 N at 2.25 Å, 4 Ge at 3.13 Å and 4 U at 3.58 Å", "Fe": "4 Ge at 2.45 Å and 4 Fe at 2.71 Å", "Ge": "4 Fe at 2.45 Å and 4 U at 3.13 Å", "N": "4 U at 2.25 Å [NU₄ tetrahedron, angles 106 to 117°]"}, "shortest_distances_of_other_pairs_Å": {"U–Fe": 3.64, "Ge–Ge": 3.83}, "lowest_mixture_of_other_formulas": [{"formula": "UGeN", "space_group": "Cmcm", "share_of_atoms": 0.667, "formation_energy_eV_per_atom": -1.126, "structure_is_from": "Alexandria"}, {"formula": "Fe9Ge", "space_group": "C2/m", "share_of_atoms": 0.278, "formation_energy_eV_per_atom": -0.05, "structure_is_by_analogy": true}, {"formula": "UN", "space_group": "R-3m", "share_of_atoms": 0.056, "formation_energy_eV_per_atom": -1.516, "structure_is_from": "the Materials Project"}], "energy_above_that_mixture_meV_per_atom": 14}, "notes_on_the_results": {"notes": ["Through its 4 N, U shares edges with 4 U, and corners with 4 U (U–N–U 117°). That count leaves out Fe and Ge.", "The formation energy is relative to α-U, ferromagnetic bcc Fe, diamond Ge and N₂ molecules."]}, "run_times": {"relaxation_and_ground_state": ["The learned potential PET-OMat, first guess at the structure, which DFT may not use (8 atoms): 9 s on 4 vCPUs (AMD EPYC).", "r²SCAN single point, 9 runs: from 11 s (8 atoms, 256 k-points, light settings) to 42 s (8 atoms, 648 k-points, spin-polarised) on 4 vCPUs (Intel Xeon), summing to 3.2 min.", "r²SCAN single point, 7 runs (16 atoms, spin-polarised): from 10 s (324 k-points) to 40 s (128 k-points, light settings) on 16 vCPUs (Intel Xeon), summing to 2.1 min.", "r²SCAN relaxation, 3 runs (spin-polarised): from 82 s (8 atoms, 300 k-points, 10 steps) to 3.3 min (8 atoms, 294 k-points, 7 steps) on 16 vCPUs (Intel Xeon), summing to 7.8 min.", "r²SCAN single point (8 atoms, 648 k-points, spin-polarised): 2.0 min on 4 vCPUs (Intel Xeon).", "r²SCAN single point with band energies (8 atoms, 648 k-points, bands at 178 k-points, spin-polarised): 16 s on 16 vCPUs (Intel Xeon).", "r²SCAN single point with density of states (8 atoms, 144 k-points, 1,152-point k-mesh for the density of states, spin-polarised): 9 s on 16 vCPUs (Intel Xeon).", "r²SCAN+SOC single point with density of states (8 atoms, 144 k-points, 1,152-point k-mesh for the density of states): 33 s on 16 vCPUs (Intel Xeon).", "Together these used 3.3 vCPU-hours."]}}